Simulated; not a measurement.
{"material": "amorphous SiO₂/largely crystalline HfO₂ with an oxide layer of Ga, at 3.6×10¹⁴ cations/cm²", "family": "thinner and thicker dipole layers between amorphous silica and largely crystalline hafnia", "design": {"dopant": "Ga", "codopant": null, "share": 50, "cations": 4}, "added_cations_1e14_per_cm2": {"Ga": 3.63}, "method": "Learned potentials made this structure. NEP89 quenched the two films, and PET-MAD relaxed them, and then, with every mass set to 25 u, melted the middle of the stack at 5000 K, held it at 3200 K for 4.5 ps, cooled it to 1400 K in 9 ps and then to 100 K, and relaxed it. r²SCAN at 500 eV (PAW, Γ point, dipole correction) then relaxed it for up to 12 steps, towards 0.12 eV/Å. Atoms tagged 0 stayed where the potentials put them, and those tagged 2 moved as one body. The undoped stacks' and crystalline oxides' values were calculated beforehand in the DFT code, with the same PAW files. A threshold shift is the vacuum step of a blank, which is the same stack with a layer of HfO₂, less this stack's. The blank's layer has as many cations as this one. What HSE06 adds to the blank is taken from a blank with eight. No cell was tested for whether bonds still join the silica to the hafnia.", "check_against_measurements": "At this dose the method failed its check. With La, Al and Y, mean shifts from the blank were 0.165 V off, where predicting no shift gives 0.166, though the three came out in the measured order. From the stack with no layer, which wasn't the check's zero, they were 0.05 V off. The measured values were interpolated or scaled from other doses, and the other elements and quantities are unchecked at this one. No measured shift was compared for Ga.", "limits": "There is no silicon channel, gate metal or fixed charge, and the layer was put at the interface by hand. The potentials have no explicit long-range electrostatics. PET-MAD's energies favour large dipoles more than r²SCAN's do, so it probably exaggerates differences between layers. The slab's free faces can set its gap. The melt's height is fixed by an assumed volume for each oxide, which the added thickness mostly repeats.", "note": "This is one small glass. Its step scatters from glass to glass by 0.6 to 1.2 V, depending on the layer, so only the mean of many is a prediction. A state's shares are as the DFT code divides it among the atoms, and another division would give other shares.", "zero_of_the_shifts": "The blank only adds HfO₂ to HfO₂, which should shift nothing, yet its vacuum step lies 0.21 ± 0.05 V from that of the stack with no layer, for an unknown cause. So the zero of these shifts is unsure by about that much, and those from the blank were mostly more negative than the measured ones.", "threshold_shift_of_all_cells_V": {"mean": 0.1, "standard_error": 0.074, "cells": 126, "mean_from_the_stack_with_no_layer": 0.311}, "r2SCAN": {"vacuum_step_hafnia_less_silica_eV": -2.46, "slab_gap_eV": 4.051, "highest_filled_state_shares": {"O": 0.96, "Si": 0.02, "Hf": 0.01, "Ga": 0.01}, "lowest_empty_state_shares": {"O": 0.4, "Si": 0.0, "Hf": 0.6, "Ga": 0.0}, "threshold_shift_V": 1.543, "largest_force_left_eV_per_angstrom": 0.141, "dopants": {"Ga": {"effective_coordination_number": 3.94, "oxygen_bond_angstrom": 1.856, "share_of_its_oxygens_on_Si": 0.4, "share_of_its_oxygens_on_Hf": 0.67}}, "Si_O_Si_bridges": 42, "oxygens_on_one_Si": 12, "O_O_bonds": 0}, "structure_from_the_learned_potentials": {"cell_angstrom": [10.5, 10.5, 28.0], "elements": "O Si O O O O O O Si Si O O O Si O O O Si O O Si O O O Si Si O Si Si Si Si O O O O O O Si Si O Si O Si O O O O O Si Si O O O Si O O O Si O O Si O Si O O Si Si O O O O O Hf O O O Hf O O O O O O O O O Hf O Hf O O O O O O O Hf O O O O O Hf O Hf O O O Hf O Hf Hf Hf O O O Hf O Hf Hf O O O Hf Hf O Hf O Hf O O Hf O O O Hf O Hf Hf Hf O Hf O O Ga O O O O Ga O Ga O Ga", "tags": "1100001100011111010100011011000110001000100101011100010010010101011010002121112222112222121221221112211112122222121211112112212221221111121221111111111111", "positions_angstrom": [[1.002, 0.934, 13.112], [0.742, 1.207, 9.592], [7.84, 9.416, 5.933], [8.157, 5.403, 7.722], [1.144, 0.239, 6.179], [3.814, 4.537, 5.92], [6.345, 8.572, 10.423], [7.027, 0.797, 9.824], [5.002, 1.686, 6.455], [2.759, 5.348, 6.883], [5.724, 2.92, 5.709], [5.758, 1.339, 12.662], [4.719, 0.055, 10.451], [3.59, 9.017, 14.032], [7.752, 6.613, 11.139], [4.965, 5.011, 14.07], [7.448, 3.324, 9.23], [9.316, 6.622, 10.784], [1.737, 1.59, 8.302], [2.57, 9.611, 15.176], [8.158, 5.497, 6.094], [0.932, 2.723, 5.981], [3.029, 6.828, 6.301], [9.431, 5.242, 9.877], [10.06, 5.513, 13.592], [9.995, 9.21, 8.985], [9.816, 8.117, 10.246], [2.172, 0.386, 12.041], [6.322, 9.556, 6.499], [4.019, 7.942, 6.917], [8.679, 4.283, 8.772], [5.412, 5.924, 10.223], [10.052, 6.342, 12.186], [1.177, 5.092, 6.781], [6.14, 9.698, 8.117], [0.122, 8.522, 5.936], [2.875, 9.551, 12.663], [4.744, 5.787, 8.779], [5.435, 4.437, 6.164], [9.903, 0.354, 9.034], [6.246, 7.082, 11.041], [5.652, 0.36, 5.838], [0.051, 3.935, 6.559], [6.344, 7.067, 15.021], [9.838, 3.474, 7.954], [5.241, 2.643, 10.46], [8.956, 8.503, 7.972], [7.031, 7.978, 17.254], [0.266, 7.661, 15.447], [6.317, 2.197, 9.324], [4.578, 7.365, 8.353], [5.369, 8.294, 6.085], [9.338, 4.465, 5.605], [5.168, 6.582, 13.95], [8.583, 6.984, 5.694], [2.973, 9.179, 6.826], [0.317, 2.408, 10.585], [1.333, 9.26, 6.783], [5.412, 1.902, 8.0], [1.514, 0.127, 10.591], [9.041, 8.372, 6.351], [5.033, 9.591, 14.409], [1.845, 1.586, 6.682], [8.676, 5.609, 14.473], [5.596, 4.886, 7.726], [4.759, 1.409, 11.405], [6.053, 9.972, 9.698], [3.397, 1.702, 6.272], [0.611, 6.419, 14.506], [3.217, 5.222, 8.465], [0.969, 8.95, 8.34], [6.674, 5.241, 5.465], [6.415, 7.752, 22.109], [10.473, 9.084, 14.805], [10.371, 6.014, 22.482], [1.029, 1.069, 16.337], [6.568, 9.197, 15.587], [7.747, 10.26, 14.511], [2.313, 9.51, 22.529], [5.118, 9.501, 22.478], [2.632, 4.254, 20.705], [10.412, 4.266, 20.519], [1.22, 9.549, 18.339], [6.389, 2.551, 18.148], [2.314, 6.004, 22.523], [7.887, 0.756, 20.718], [6.413, 0.753, 22.105], [7.559, 9.506, 22.535], [10.41, 4.294, 18.368], [10.418, 0.757, 20.522], [3.731, 7.393, 14.165], [10.364, 2.517, 22.473], [2.637, 0.755, 20.714], [9.512, 7.34, 16.5], [5.168, 7.747, 20.52], [7.89, 7.76, 20.724], [2.822, 9.363, 17.238], [3.347, 2.51, 15.113], [8.902, 1.147, 16.802], [5.161, 4.252, 20.512], [2.307, 2.509, 22.524], [3.494, 0.736, 17.242], [5.122, 0.861, 18.386], [1.386, 4.384, 16.816], [2.466, 2.529, 16.896], [10.42, 7.771, 20.529], [3.891, 2.59, 18.832], [7.884, 4.261, 20.712], [3.752, 6.004, 20.996], [7.555, 2.506, 22.524], [9.002, 6.01, 21.008], [1.164, 4.258, 22.102], [2.61, 5.941, 17.278], [5.167, 0.748, 20.517], [9.275, 9.466, 18.877], [5.117, 5.997, 22.474], [5.454, 7.52, 18.368], [1.033, 2.477, 18.446], [10.388, 7.796, 18.462], [7.886, 6.1, 16.282], [5.112, 2.505, 22.471], [9.237, 6.1, 18.892], [3.992, 7.635, 17.0], [1.17, 7.76, 22.112], [1.164, 0.758, 22.107], [4.023, 5.944, 18.885], [3.753, 9.505, 21.001], [7.56, 6.003, 22.533], [8.997, 2.51, 20.999], [6.4, 5.648, 17.764], [10.369, 9.518, 22.493], [3.748, 2.506, 20.994], [4.026, 4.338, 16.822], [6.543, 2.817, 15.338], [6.115, 10.477, 16.995], [7.253, 1.542, 13.892], [8.782, 4.319, 16.965], [6.41, 4.254, 22.1], [10.278, 0.829, 18.203], [9.006, 9.51, 21.013], [2.638, 7.757, 20.717], [5.233, 4.179, 18.449], [1.264, 6.089, 18.692], [9.119, 2.589, 18.909], [4.809, 3.543, 15.096], [8.739, 2.1, 12.869], [4.284, 9.395, 18.837], [0.195, 4.061, 13.326], [3.242, 1.593, 11.926], [0.947, 0.113, 14.796], [1.448, 7.638, 16.627], [7.974, 2.634, 17.191], [5.595, 7.123, 12.494], [10.392, 2.566, 12.359]]}, "structure_after_r2SCAN": {"cell_angstrom": [10.5, 10.5, 28.0], "elements": "O Si O O O O O O Si Si O O O Si O O O Si O O Si O O O Si Si O Si Si Si Si O O O O O O Si Si O Si O Si O O O O O Si Si O O O Si O O O Si O O Si O Si O O Si Si O O O O O Hf O O O Hf O O O O O O O O O Hf O Hf O O O O O O O Hf O O O O O Hf O Hf O O O Hf O Hf Hf Hf O O O Hf O Hf Hf O O O Hf Hf O Hf O Hf O O Hf O O O Hf O Hf Hf Hf O Hf O O Ga O O O O Ga O Ga O Ga", "tags": "1100001100011111010100011011000110001000100101011100010010010101011010002121112222112222121221221112211112122222121211112112212221221111121221111111111111", "positions_angstrom": [[1.026, 0.946, 12.91], [0.719, 1.239, 9.542], [7.84, 9.416, 5.933], [8.157, 5.403, 7.722], [1.144, 0.239, 6.179], [3.814, 4.537, 5.92], [6.528, 8.511, 10.333], [7.116, 0.778, 9.765], [5.002, 1.686, 6.455], [2.759, 5.348, 6.883], [5.724, 2.92, 5.709], [5.882, 1.37, 12.82], [4.905, -0.041, 10.604], [3.322, 8.858, 13.8], [7.768, 6.562, 11.268], [4.755, 4.898, 13.675], [7.448, 3.324, 9.23], [9.309, 6.623, 10.792], [1.737, 1.59, 8.302], [2.256, 9.487, 14.883], [8.158, 5.497, 6.094], [0.932, 2.723, 5.981], [3.029, 6.828, 6.301], [9.41, 5.251, 9.879], [9.902, 5.44, 13.525], [9.995, 9.21, 8.985], [9.795, 8.119, 10.249], [2.225, 0.363, 11.9], [6.322, 9.556, 6.499], [4.019, 7.942, 6.917], [8.679, 4.283, 8.772], [5.475, 5.9, 10.19], [10.092, 6.327, 12.17], [1.177, 5.092, 6.781], [6.14, 9.698, 8.117], [0.122, 8.522, 5.936], [2.706, 9.4, 12.407], [4.744, 5.787, 8.779], [5.435, 4.437, 6.164], [9.903, 0.354, 9.034], [6.288, 7.065, 11.006], [5.652, 0.36, 5.838], [0.051, 3.935, 6.559], [6.013, 6.915, 14.898], [9.838, 3.474, 7.954], [5.33, 2.549, 10.522], [8.956, 8.503, 7.972], [6.614, 7.965, 17.111], [-0.101, 7.674, 15.149], [6.345, 2.164, 9.315], [4.578, 7.365, 8.353], [5.369, 8.294, 6.085], [9.338, 4.465, 5.605], [4.933, 6.476, 13.713], [8.583, 6.984, 5.694], [2.973, 9.179, 6.826], [0.245, 2.426, 10.528], [1.333, 9.26, 6.783], [5.412, 1.902, 8.0], [1.584, 0.188, 10.453], [9.041, 8.372, 6.351], [4.736, 9.469, 14.202], [1.845, 1.586, 6.682], [8.491, 5.638, 14.333], [5.596, 4.886, 7.726], [4.926, 1.335, 11.529], [6.164, 9.937, 9.701], [3.397, 1.702, 6.272], [0.447, 6.287, 14.54], [3.217, 5.222, 8.465], [0.969, 8.95, 8.34], [6.674, 5.241, 5.465], [5.904, 7.756, 21.726], [10.223, 8.968, 14.265], [9.86, 6.017, 22.1], [0.663, 0.908, 16.017], [6.236, 9.082, 15.387], [7.562, 9.94, 14.362], [1.802, 9.514, 22.147], [4.607, 9.505, 22.096], [2.12, 4.258, 20.323], [9.901, 4.269, 20.136], [0.77, 9.624, 18.096], [5.931, 2.567, 17.944], [1.803, 6.008, 22.141], [7.376, 0.759, 20.335], [5.902, 0.756, 21.723], [7.048, 9.51, 22.153], [10.03, 4.262, 17.998], [9.907, 0.76, 20.139], [3.465, 7.233, 13.92], [9.852, 2.521, 22.09], [2.126, 0.758, 20.332], [9.08, 7.52, 16.145], [4.657, 7.75, 20.138], [7.379, 7.763, 20.342], [2.366, 9.4, 16.957], [3.055, 2.477, 14.817], [8.466, 1.324, 16.21], [4.65, 4.255, 20.13], [1.796, 2.512, 22.142], [3.152, 0.715, 16.837], [4.728, 0.854, 18.016], [1.0, 4.296, 16.488], [2.078, 2.479, 16.529], [9.909, 7.774, 20.147], [3.378, 2.595, 18.416], [7.373, 4.264, 20.33], [3.241, 6.007, 20.613], [7.044, 2.51, 22.141], [8.491, 6.013, 20.626], [0.653, 4.262, 21.72], [2.136, 5.949, 16.824], [4.656, 0.752, 20.135], [8.785, 9.519, 18.468], [4.606, 6.001, 22.092], [4.961, 7.473, 18.042], [0.564, 2.419, 18.066], [9.942, 7.856, 18.094], [7.574, 6.105, 16.148], [4.601, 2.508, 22.089], [8.727, 6.166, 18.447], [3.537, 7.654, 16.66], [0.658, 7.763, 21.73], [0.653, 0.762, 21.724], [3.489, 5.921, 18.503], [3.242, 9.509, 20.618], [7.048, 6.006, 22.151], [8.486, 2.514, 20.616], [5.974, 5.621, 17.519], [9.858, 9.521, 22.11], [3.237, 2.509, 20.612], [3.62, 4.417, 16.394], [6.285, 2.874, 15.249], [5.835, 10.519, 16.692], [7.391, 1.381, 14.131], [8.424, 4.308, 16.694], [5.898, 4.257, 21.718], [9.799, 0.826, 17.782], [8.495, 9.513, 20.63], [2.127, 7.761, 20.335], [4.723, 4.188, 18.065], [0.769, 6.059, 18.255], [8.636, 2.506, 18.52], [4.552, 3.468, 14.742], [8.87, 1.734, 13.018], [3.836, 9.404, 18.486], [-0.021, 3.97, 13.285], [3.375, 1.478, 11.977], [0.667, -0.003, 14.432], [0.982, 7.776, 16.414], [7.456, 2.703, 16.883], [5.481, 7.196, 12.382], [10.342, 2.464, 12.298]]}, "run_times": ["melt and quench of 2 cells with the learned potential PET-MAD, 64 runs (154 atoms): 1,950 to 4,652 s each on 4 vCPUs (AMD EPYC, Intel Xeon).", "r²SCAN relaxation, 128 runs (154 atoms): 86 to 663 s each on 16 vCPUs (AMD EPYC, Intel Xeon).", "HSE06 single point, 4 runs (154 atoms): 330 to 685 s each on 16 vCPUs (AMD EPYC, Intel Xeon)."]}